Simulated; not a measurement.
{"formula": "SrV4O10", "space_group": "Cm", "property": "Bader charges", "method": {"name": "r²SCAN+U (U = 1 eV on V), with Bader's analysis of the density", "program": "our DFT code", "known_error": "In our tests on over 100 crystals, our DFT code's and VASP's mean charges of an element differed by 0.01 e in the median, and by about 0.3 e at most, in perchlorates, where our DFT code's match a calculation with all the electrons."}, "notes": ["Sites are numbered by element in the order of the structure's list, and are given only where an element's atoms differ by 0.05 e or more.", "A Bader charge is not an oxidation state: in a salt it's usually smaller, and in an alloy it also counts how the atoms share the space.", "Our own script averages the atoms' charges, and gives any maximum of the density on a bond between two like atoms of a non-metal or metalloid to those atoms.", "The remaining notes are on the crystal's structure and ground state.", "r²SCAN+U can choose the wrong magnetic order, or give one to a crystal that really has none.", "A U can give moments to a compound with one d electron that really has none, as it does the metal SrVO₃, and VO₂, whose ions really pair."], "caution": "The crystal's structure or ground state is in some doubt; see the notes after the results.", "structure": {"cell": {"a": 11.649, "b": 3.704, "c": 8.92, "beta": 91.67}, "sites": [["Sr", "2a", 0, 0, 0], ["V", "2a", 0.1714, 0, 0.3622], ["V", "2a", 0.3431, 0, 0.6866], ["V", "2a", 0.469, 0, 0.3654], ["V", "2a", 0.6398, 0, 0.6846], ["O", "2a", 0.0046, 0, 0.393], ["O", "2a", 0.1725, 0, 0.6438], ["O", "2a", 0.174, 0, 0.182], ["O", "2a", 0.3207, 0, 0.4213], ["O", "2a", 0.3701, 0, 0.8678], ["O", "2a", 0.46, 0, 0.1795], ["O", "2a", 0.4824, 0, 0.6198], ["O", "2a", 0.6148, 0, 0.8653], ["O", "2a", 0.6404, 0, 0.4143], ["O", "2a", 0.8072, 0, 0.6662]], "relaxed_in": "r²SCAN+U (U = 1 eV on V)", "starting_structure": "a calculated one from the Materials Project"}, "values": {"mean_charges_e": {"Sr": 1.71, "V": 2.26, "O": -1.07}, "charges_of_unlike_sites_e": {"V1": 2.25, "V2": 2.32, "V3": 2.26, "V4": 2.2, "O1": -1.15, "O2": -1.21, "O3": -0.89, "O4": -1.07, "O5": -0.96, "O6": -1.04, "O7": -1.07, "O8": -1.01, "O9": -1.2, "O10": -1.14}, "mean_basin_volumes_Å3": {"Sr": 17.5, "V": 6.9, "O": 14.3}}, "ground_state": {"method": "r²SCAN+U", "program": "our DFT code", "energy_above_hull_meV_per_atom": 19, "magnetic_order": "ferromagnetic", "kind_of_order_is_decided_in_this_method": false}, "notes_on_the_results": {"notes": ["The basins leave out 2% of the cell, where the density is under 0.001 electrons per bohr³.", "The remaining notes are on the crystal's structure and ground state.", "The crystal lies 19 meV per atom above another structure of this formula, one from the Materials Project in space group P-1.", "The magnetic order is undecided, since the lowest states are too close to rank with confidence."]}, "run_times": {"this_property": ["Our DFT code, r²SCAN+U single point with Bader charges (15 atoms, 288 k-points, spin-polarised): 45 s on 16 vCPUs (AMD EPYC)."]}}